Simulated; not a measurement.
{"formula": "BaPdF6", "space_group": "R-3m", "property": "orbital make-up of the electronic states", "method": {"name": "r²SCAN, with Löwdin's projections of the states", "program": "our DFT code", "known_error": "In our tests on 61 crystals, our DFT code and VASP agreed within 0.05 eV on a centre and 1 point on a share nine times in ten, but another choice of orbitals often changes a share by 10 to 60% of itself, and typically moves a centre by 0.1 eV, or by 0.3 for an early metal's d and 0.7 for a metal's p."}, "notes": ["Our DFT code projects the states on free atoms' orbitals, made orthogonal by Löwdin's method, and our own script averages over energy, so counts and shares are approximate.", "A shell's centre is the mean energy of the middle 80% of its filled states, over all its element's atoms, and its marks are the means around their 10% and 90% points. Its count includes its share of the bonds, so a formally empty shell has one too.", "What a shell has below the lowest energy that is counted, as in the 2s bands of N, O and F, is left out, so its count can be short.", "Energies are from the valence-band top, and states are counted down to −12 eV, or −17 for Ba 5p. A shell may have gaps between its marks, so its centre is a mean and needn't be a level. Weight in a distant band can pull a mark far out, and the centre too.", "The shares of the highest filled and the lowest empty state are means over any states that are degenerate with them. Those within 0.3 eV can differ, since a flatter band nearby can outweigh that state.", "The rest of the states lies in shells that aren't named, such as most elements' outer s, or in no orbital, as between the atoms. Most metals' empty p shells aren't projected on, so their neighbours' counts and shares take in part of that weight.", "The empty d shell of Ba is projected on for the shares, and not for the counts.", "The d shell of Ba is wide enough to take in part of the neighbours' states, so its weight in the filled states can be too high.", "These states are calculated without spin–orbit coupling, which would split Ba 5p.", "The remaining notes are on the crystal's structure and ground state.", "In our tests on compounds of Rh, Ir, Pd, Pt or Au with oxygen or a halogen, the gap in r²SCAN was typically 30 to 50% narrower than HSE06's, which may itself be too wide."], "values": {"filled_shells": {"Ba 5p": {"electrons_per_atom": 6.0, "centre_eV": -9.3, "lower_mark_eV": -9.4, "upper_mark_eV": -8.2}, "Pd 4d": {"electrons_per_atom": 7.5, "centre_eV": -3.3, "lower_mark_eV": -5.6, "upper_mark_eV": -0.2}, "F 2p": {"electrons_per_atom": 5.6, "centre_eV": -2.53, "lower_mark_eV": -4.9, "upper_mark_eV": -0.9}}, "shares_within_0.3_eV_of_the_valence_band_top_percent": {"F 2p": 55, "Pd 4d": 42, "Ba 5d": 1, "the rest": 2}, "shares_within_0.3_eV_of_the_conduction_band_bottom_percent": {"Pd 4d": 50, "F 2p": 43, "Ba 5d": 2, "the rest": 6}, "shares_of_the_highest_filled_state_percent": {"F 2p": 59, "Pd 4d": 39, "Ba 5d": 1, "the rest": 1}, "shares_of_the_lowest_empty_state_percent": {"Pd 4d": 51, "F 2p": 39, "Ba 5d": 4, "the rest": 6}}, "structure": {"cell": {"a": 7.476, "c": 7.179}, "sites": [["Ba", "3a", 0, 0, 0], ["Pd", "3b", 0, 0, 0.5], ["F", "18h", 0.1167, 0.8833, 0.664]], "relaxed_in": "r²SCAN", "starting_structure": "a calculated one from the Open Quantum Materials Database"}, "ground_state": {"method": "r²SCAN", "program": "our DFT code", "energy_above_hull_meV_per_atom": 0, "magnetic_order": "none"}, "notes_on_the_results": {"notes": ["The highest energy at which Ba 5p holds most of the states is −9.16 eV, and the next band begins 3.30 eV above that."]}, "run_times": {"this_property": ["Our DFT code, r²SCAN single point with density of states, 2 runs (8 atoms, 5×5×5 k-mesh, 12×12×12 k-mesh for the density of states): 6 to 7 s each on 16 vCPUs (AMD EPYC).", "Of these, the runs added for the analysis of the shells (methods run: r²SCAN) used 1.9 vCPU-minutes.", "Of these, the runs added for the analysis of the band edges (methods run: r²SCAN) used 96 vCPU-seconds.", "A calculation may also rest on runs that weren't added for it."]}}